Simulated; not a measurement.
{"formula": "CuSeO3·2H2O", "space_group": "P2_12_12_1", "property": "magnetic ground state among collinear orders", "method": {"name": "r²SCAN+U (U = 3 eV on Cu)", "program": "dft", "known_error": "It can choose the wrong order, or give one to a crystal that really has none, and on three antiferromagnets of divalent Cu in our tests, r²SCAN with a U made the strongest coupling 1.3 to 1.9 times the measured one. Its competing phases and elements may have used any of our builds. Put on one zero, their energies agreed within 0.13 meV per atom in nine of ten, but about one magnetic run in fifty ended in another state."}, "notes": ["The moments are spins alone, and a site's is that within a sphere whose radius is about 0.4 of its atom's shortest bond.", "A label such as O1 counts that element's sites, in the structure's order.", "In our tests on ten oxides and oxychlorides of divalent Cu, the gap in r²SCAN with a U missed measured ones by 0.4 eV on average, and was from 1.0 too narrow to 0.4 too wide."], "caution": "Some of these results are doubtful; see the notes after them.", "structure": {"cell": {"a": 6.616, "b": 7.382, "c": 9.129}, "sites": [["Cu", "4a", 0.2244, 0.0379, 0.4008], ["H", "4a", -0.0097, 0.9484, 0.1565], ["H", "4a", 0.0673, 0.6469, 0.3203], ["H", "4a", 0.119, 0.3159, 0.5554], ["H", "4a", 0.1926, 0.6243, 0.9582], ["Se", "4a", 0.0191, 0.7917, 0.64], ["O", "4a", -0.002, 0.9792, 0.5305], ["O", "4a", 0.0191, 0.8923, 0.8098], ["O", "4a", 0.0481, 0.0632, 0.1877], ["O", "4a", 0.186, 0.2957, 0.4589], ["O", "4a", 0.2256, 0.2187, 0.8603]], "relaxed_in": "r²SCAN+U (U = 3 eV on Cu)", "starting_structure": "a measured one from the Crystallography Open Database"}, "values": {"magnetic_order": "antiferromagnetic", "kind_of_order_is_decided_in_this_method": true, "net_moment_μB_per_formula_unit": 0.0, "site_moments_μB": {"Cu": [0.73, -0.73], "O1": [0.05, -0.05], "O2": [0.06, -0.06], "O5": [0.05, -0.05]}, "list_of_orders": [{"order": "the ground state's order (spins opposed in none of the Cu–Cu pairs at 4.61 Å and all at 4.90 Å)", "energy_meV_per_magnetic_atom": -9.4}, {"order": "spins opposed in half of the Cu–Cu pairs at 4.61 Å and half at 4.90 Å", "energy_meV_per_magnetic_atom": -7.5}, {"order": "spins opposed in half of the Cu–Cu pairs at 4.61 Å and none at 4.90 Å", "energy_meV_per_magnetic_atom": -6.9}, {"order": "spins opposed in all of the Cu–Cu pairs at 4.61 Å and all at 4.90 Å", "energy_meV_per_magnetic_atom": -6.3}, {"order": "parallel spins", "energy_meV_per_magnetic_atom": 0}]}, "ground_state": {"method": "r²SCAN+U", "program": "dft", "energy_above_hull_meV_per_atom": 0}, "notes_on_the_results": {"notes": ["By their coarse meshes of k-points, the list's energies can be several meV off.", "Spins are parallel out to 4.61 Å, and opposed in all of the Cu–Cu pairs at 4.90 Å and in all at 5.48 Å. The spins form alternating (010) layers, 3.7 Å apart.", "This is the lowest state found from 13 collinear starts. The list's distances and energies, per Cu, are from rougher runs with fewer k-points, on the structure relaxed from parallel spins. With the full k-points, and relaxed only where that promised a gain, this state lies 9.4 meV per Cu below parallel spins. Relaxing this order promised next to no gain, so its structure is the one to which the parallel start relaxed. The list leaves out further states, from −5.8 up.", "The electrons with a U may settle in several states, and this is the lowest that a search found in this cell."]}}